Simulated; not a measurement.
{"formula": "Cs4YNp3S8", "space_group": "R-3m", "property": "effective masses", "method": {"name": "r²SCAN+rVV10 without spin–orbit coupling or phonons, as the bare bands' conductivity masses, averaged over each edge's carriers at 300 K", "program": "The DFT code and BoltzTraP2 26.3.1", "known_error": "We have no test on magnets or on f bands, whose masses depend strongly on the functional."}, "notes": ["A carrier's mass is the harmonic mean over directions.", "The distance to the next band is the least at one k-point, among the states within 0.1 eV of the edge.", "A density-of-states mass is that of one band with both spins which would hold as many carriers.", "Spin–orbit coupling splits a degenerate valence top, and can make the holes' density-of-states mass lighter.", "The moments are held in their order, which a real crystal may have lost at 300 K. Another order, even of nearly the same energy, can halve or double a heavy mass.", "The calculated cell is nearly 4 copies of a smaller one. That folds the bands, so the next band can be the same one, brought from another wavevector.", "In reality an actinide's 5f bands are much changed by spin–orbit coupling and by correlation, which are left out, so the figures for any edge that is made of them are only a rough guide.", "The remaining notes are on the crystal's structure and ground state.", "A partly filled 5f shell has several states in r²SCAN, and a calculation can end in one that is up to 0.1 eV per atom above the lowest, with another gap and another ranking of the magnetic orders.", "The ground state's moments on neptunium are the spins alone, without the orbital moments that spin–orbit coupling brings. The real moments on neptunium, and their order, may be quite different, or they may vanish.", "r²SCAN puts the filled 5f levels of neptunium too high and the empty ones too low, so the real gap may be much wider than r²SCAN's.", "The ground state's two gaps alone don't show whether spin–orbit coupling has inverted the bands.", "With spin–orbit coupling a gap in r²SCAN+rVV10 is usually too narrow, unless the bands are inverted, so it needn't be nearer the real one than the gap without.", "r²SCAN+rVV10 can choose the wrong magnetic order, or give one to a crystal that really has none."], "caution": "Some of these results are doubtful; see the notes after them.", "structure": {"cell": {"a": 8.313, "c": 24.036}, "sites": [["Cs", "3a", 0, 0, 0], ["Cs", "9e", 0.5, 0, 0], ["Y", "3b", 0, 0, 0.5], ["Np", "9d", 0.5, 0, 0.5], ["S", "6c", 0, 0, 0.2284], ["S", "18h", 0.1637, 0.8363, 0.5615]], "relaxed_in": "r²SCAN+rVV10", "starting_structure": "a calculated one from the Alexandria database"}, "values": {"electron_mass_mₑ": 0.45, "electron_masses_by_direction_mₑ": {"in the ab plane": 0.39, "along c": 0.64}, "electron_density_of_states_mass_mₑ": 0.54, "effective_density_of_conduction_states_at_300_K_per_cm3": 1e+19, "distance_to_the_next_conduction_band_of_its_spin_eV": 0.0, "distance_to_the_conduction_bottom_of_the_other_spin_eV": 0.3, "hole_mass_mₑ": 1.4, "hole_masses_by_direction_mₑ": {"in the ab plane": 1.0, "along c": 14}, "hole_density_of_states_mass_mₑ": 1.9, "effective_density_of_valence_states_at_300_K_per_cm3": 6.4e+19, "distance_to_the_next_valence_band_of_its_spin_eV": 0.0, "distance_to_the_valence_top_of_the_other_spin_eV": 2.18}, "ground_state": {"method": "r²SCAN+rVV10", "program": "dft", "energy_above_hull_meV_per_atom": 0, "magnetic_order": "ferromagnetic", "kind_of_order_is_decided_in_this_method": false}, "notes_on_the_results": {"notes": ["Spin–orbit coupling, which is left out, takes much of r²SCAN+rVV10's gap, so the real masses may be far from these, and even several times lighter.", "Two bands of one spin meet at the conduction bottom, to within 5 meV.", "Two bands of one spin meet at the valence top, to within 5 meV.", "The gap of these bands, 0.42 eV, is well under HSE06's, 1.32, so their edges may be other states than the real ones, or have other shapes.", "The remaining notes are on the crystal's structure and ground state.", "The magnetic order is undecided, since the lowest states are too close to rank with confidence.", "The gap depends on the order: in r²SCAN+rVV10 and on the same k-points, another state, with opposed spins and no net moment, has a gap that is 0.13 eV wider."]}, "run_times": {"this_property": ["r²SCAN+rVV10 single point with band energies, 6 runs (16 atoms, 98 k-points, spin-polarised): from 3.6 min (bands at 17 k-points) to 5.5 min (bands at 256 k-points) on 16 vCPUs (Intel Xeon), summing to 30 min.", "BoltzTraP2, band interpolation and Boltzmann transport (16 atoms, 12 bands, 573 irreducible k-points): 10 s on 4 vCPUs (Intel Xeon).", "Together these used 8.0 vCPU-hours."]}}